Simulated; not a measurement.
{"formula": "Pt2InAl", "space_group": "Pmmm", "property": "relaxed structure and formation energy", "method": {"name": "r²SCAN", "program": "our DFT code", "known_error": "On alloys and other crystals with few anions or none in our tests, it missed measured formation enthalpies by 0.05 eV per atom and volumes by 1.5% on average. Its competing phases and elements may have used any of our builds. Put on one zero, their energies agreed within 0.13 meV per atom in nine of ten, but about one magnetic run in fifty ended in another state."}, "notes": ["A learned potential took the relaxation's first steps, and DFT finished it. No distortion of lower symmetry was looked for, except any that an order of spins or orbitals brings, so the crystal may be unstable against one.", "The values with spin–orbit coupling rest on a further run, with no atom moved. All the others leave it out. In our tests on six compounds, our DFT code and VASP differed by 0.01 eV per atom on average in the coupling's effect on the formation energy.", "The hull is built from a list of measured and predicted phases of these elements, in the same method. Most of those were relaxed by a learned potential and then loosely by DFT, which in a few left the potential's cell as it was.", "In our tests the cohesive energies of 22 transition metals missed by 0.4 eV per atom on average, and a compound carries its elements' errors in proportion.", "The states at the Fermi level are averaged over about 0.1 eV.", "The formation energy is relative to fcc Pt, tetragonal In and fcc Al.", "Our list of phases has no other structure of this formula, so none was compared."], "structure": {"cell": {"a": 2.868, "b": 3.253, "c": 6.9}, "sites": [["Pt", "2q", 0, 0, 0.2871], ["In", "1f", 0.5, 0.5, 0], ["Al", "1h", 0.5, 0.5, 0.5]], "relaxed_in": "r²SCAN", "before_relaxation": {"source": "a calculated one from the Alexandria database", "space_group": "P2/m", "cell": {"a": 2.915, "b": 3.252, "c": 6.97, "beta": 91.39}, "sites": [["Pt", "2m", 0.4829, 0, 0.2883], ["In", "1b", 0, 0.5, 0], ["Al", "1f", 0, 0.5, 0.5]]}}, "values": {"formation_energy_eV_per_atom": -0.767, "energy_above_hull_meV_per_atom": 101, "cohesive_energy_eV_per_atom": 5.1, "band_gap_eV": 0.0, "states_at_fermi_level_per_eV_per_atom": 0.26, "unenhanced_sommerfeld_coefficient_mJ_per_K2_per_mol_of_atoms": 0.6, "density_g_per_cm3": 13.72, "volume_Å3_per_atom": 16.1, "magnetic_order": "none", "formation_energy_with_spin_orbit_eV_per_atom": -0.731, "band_gap_with_spin_orbit_eV": 0.0, "states_at_fermi_level_with_spin_orbit_per_eV_per_atom": 0.26, "dimensions_of_bonding": 3, "is_polar": false, "nearest_neighbours_Å": {"Pt–Al": 2.62, "In–In": 2.87}, "neighbours": {"Pt": "4 Al at 2.62 Å, 3 Pt (2 at 2.87 and 1 at 2.94 Å) and 4 In at 2.94 Å", "In": "4 In (2 at 2.87 and 2 at 3.25 Å) and 8 Pt at 2.94 Å", "Al": "8 Pt at 2.62 Å and 2 Al at 2.87 Å"}, "shortest_distances_of_other_pairs_Å": {"In–Al": 3.45}, "lowest_mixture_of_other_formulas": [{"formula": "PtAl", "space_group": "P2_13", "share_of_atoms": 0.5, "formation_energy_eV_per_atom": -1.11, "structure_is_from": "the Materials Project"}, {"formula": "PtIn", "space_group": "P6_3/mmc", "share_of_atoms": 0.5, "formation_energy_eV_per_atom": -0.626, "structure_is_from": "OQMD"}], "energy_above_that_mixture_meV_per_atom": 101}, "notes_on_the_results": {"notes": ["The crystal's relaxation began in space group P2/m with 4 atoms in the primitive cell, and ended within 0.03 Å of the higher symmetry of space group Pmmm.", "No lower state came from starting with parallel spins."]}, "run_times": {"relaxation_and_ground_state": ["The learned potential PET-MAD, first guess at the structure, which DFT may not use (4 atoms): 16 s on 4 vCPUs (AMD EPYC).", "Our DFT code, r²SCAN single point, 4 runs (4 atoms): from 6 s (504 k-points, light settings) to 15 s (504 k-points, spin-polarised, light settings) on 4 vCPUs, summing to 42 s.", "Our DFT code, r²SCAN relaxation (4 atoms, 576 k-points, 9 steps): 24 s on 4 vCPUs (Intel Xeon).", "Our DFT code, r²SCAN relaxation (4 atoms, 3,136 k-points, 7 steps): 18 s on 16 vCPUs (Intel Xeon).", "Our DFT code, r²SCAN single point with band energies (4 atoms, 700 k-points, bands at 534 k-points): 14 s on 4 vCPUs (Intel Xeon).", "Our DFT code, r²SCAN single point with density of states (4 atoms, 2,700 k-points): 13 s on 4 vCPUs (AMD EPYC).", "Our DFT code, r²SCAN+SOC single point with density of states (4 atoms, 2,700 k-points): 24 s on 16 vCPUs (Intel Xeon).", "Together these used 18 vCPU-minutes."]}}